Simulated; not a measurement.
{"formula": "Sr2AgAu6Al", "space_group": "C2/m", "property": "optical response and colour of a metal", "method": {"name": "r²SCAN", "program": "dft", "known_error": "In our tests on 21 metals, its reflectance near 633 nm missed the measured one by 4 percentage points in the median, but by 19 to 28 in copper, TiN and AuAl₂, and in an earlier test by 38 in VN."}, "notes": ["The spectrum is that of independent particles, without local fields or spin–orbit coupling. The free electrons' damping isn't calculated, but taken as 0.1 eV. The transitions between bands are smeared by 0.1 eV, and their lifetimes, which would smooth peaks and dips, are left out.", "A reflectance is a flat surface's at normal incidence, and the colour is that of its mirror reflection in daylight. They and ε are means over polarisations. The film is free-standing and has that mean ε, and the sunlight is AM1.5G. The sphere is far smaller than the wavelength, and a value for a range is a mean over photon energy.", "r²SCAN puts the filled d bands of Au too high, so any transitions from them begin too low, in a true metal by some tenths of an eV.", "The lowest plasmon is taken as the first energy at which ε₁ rises through zero with an ε₂ under 2, or under 5 if that zero is sharp."], "structure": {"cell": {"a": 12.58, "b": 5.514, "c": 9.058, "beta": 131.25}, "sites": [["Sr", "4i", 0.2659, 0, 0.8152], ["Ag", "2a", 0, 0, 0], ["Au", "4i", 0.2505, 0, 0.387], ["Au", "8j", 0.0051, 0.248, 0.2699], ["Al", "2d", 0, 0.5, 0.5]], "relaxed_in": "r²SCAN", "starting_structure": "a calculated one from the Alexandria database"}, "values": {"unscreened_plasma_energy_of_free_electrons_eV": 4.08, "least_unscreened_plasma_energy_over_polarisations_eV": 3.32, "polarisation_of_plasmon_and_onset": "in the direction in which the crystal conducts best", "lowest_plasmon_eV": null, "interband_onset_eV": null, "reflectance_percent": {"450 nm": 59, "550 nm": 61, "633 nm": 63, "650 nm": 63}, "permittivity_at_633_nm": {"ε1": -8.5, "ε2": 17}, "interband_ε2": {"0.5 eV": 68, "0.75 eV": 38, "1 eV": 29, "1.25 eV": 25, "1.5 eV": 20, "2 eV": 16, "3 eV": 5.7, "5 eV": 4.6}, "plasmonic_quality_−ε1/ε2_at_633_nm": 0.51, "colour_CIELAB": {"L*": 83, "a*": -1, "b*": 2, "C*": 3}, "sunlight_absorbed_by_an_opaque_piece_percent": 36, "daylight_through_a_10_nm_film_percent": 30, "width_of_hyperbolic_range_eV": 0.0, "absorption_of_a_small_sphere_in_water_um2_per_um3": {"400 to 700 nm": 28, "700 to 1350 nm": 5.5}, "mean_interband_ε2_from_800_to_2500_nm": 33}, "ground_state": {"method": "r²SCAN", "program": "dft", "energy_above_hull_meV_per_atom": 80, "magnetic_order": "none"}, "notes_on_the_results": {"notes": ["The free electrons' plasma energy is 4.08 eV (4.6 along b, 4.2 at 22° from c and 3.3 at 63° from a). The plasmon is given for light polarised in the direction in which the crystal conducts best. That polarisation's ε₁ first rises through zero at 7.75 eV, but with an ε₂ of 2.0 that is too damped to count as a plasmon. With such a loss a zero counts only if its width is under a fifth of its energy, and this one's width is 6.64 eV. That polarisation has no plasmon up to 22 eV.", "For light polarised in the direction in which the crystal conducts best, the ε₂ of the transitions between bands is already over 1 at 0.3 eV, the lowest energy that is looked at, so no onset is given.", "At 633 nm, depending on the polarisation, the reflectance runs from 60 to 65%, a contrast of 5 points.", "The absorption of a small sphere of it in water has no strong, clear peak between 0.5 and 5 eV, but rises to 79 μm² per μm³ by 5 eV. The sphere's plasmon needs ε₁ near −3.5 and a small ε₂.", "From 4.62 eV to 5.65 eV, ε₁ is negative for one polarisation and positive for another, and that is the widest of several such stretches. But to count as hyperbolic it has to be larger in size than ε₂ in both, and no such range is 0.05 eV wide. Within that stretch it comes nearest at 5.12 eV, where ε is −1.6 + 4.8i at 55° from a and 0.36 + 4.3i at 14° from c."]}, "run_times": {"this_property": ["r²SCAN single point with independent-particle optics (10 atoms, 256 k-points, 128-point k-mesh for the optics, 156 bands, k·p interpolation between the k-points): 41 s on 16 vCPUs (AMD EPYC)."]}}